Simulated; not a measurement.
{"material": "monolayer MoS₂ on Pt₃Sn(111)", "family": "contacts to monolayer semiconductors", "design": {"channel": "MoS2", "contact": "Pt3Sn", "face": null}, "system": "monolayer MoS₂ on Pt₃Sn(111)", "channel": "MoS₂", "contact": "Pt₃Sn", "contact_structure": "L1₂", "contact_face": "(111)", "method": "One unstrained sheet on a slab of the contact, relaxed in r²SCAN+rVV10 by our DFT code, with 0.1 eV of Gaussian smearing, from a structure that the learned potential PET-MAD had chosen and relaxed. The free sheet's HSE06 band edges, with spin–orbit shifts from r²SCAN in VASP, are placed by the electrostatic potential at the sheet's innermost atoms. The values are the cells' weighted mean.", "check_against_measurements": {"summary": "Against published spectra of 18 monolayers on clean conductors (such as those of Bruix et al.), hole barriers were 0.20 eV off (root mean square, and 0.64 at worst), and the change from one channel to another 0.13 eV off, while three monolayer transistors' electron barriers (Xing et al. and Liu et al.) were 0.16 to 0.63 eV under the calculated ones. The change from one contact to another is much less sure: in those spectra it was 0.23 eV off, no better than predicting no change (0.20), and in devices, mostly of thicker flakes that were calculated as one sheet, it was 0.34 eV off against 0.42, a gain that rests on one laboratory's series, with only 5 of 14 large calculated changes measured at half their size or more. One more measured contact gave no result, as its relaxation didn't settle. A later comparison, with one spectrum each of MoSSe, WSSe, PtTe₂, phosphorene, arsenene and PbI₂ (such as that of Sakano et al.), was worse: their hole barriers were 0.38 eV off (0.73 for phosphorene), and a change of channel 0.41 eV, against 0.73 for predicting none. Beyond those, only the dichalcogenides of Mo and W, PtSe₂, InSe and GaSe were compared. The other properties, the metallic compounds and most of the other contacts weren't.", "properties": {"electron barrier": {"bar": "missed, with an error of 0.23 eV in a change of contact in spectra, against 0.20 for predicting no change, though it met the bar in devices and, over all the spectra, for a change of channel", "least_change_taken_as_resolved": "0.45 eV"}, "hole barrier": {"bar": "missed, with an error of 0.23 eV in a change of contact in spectra, against 0.20 for predicting no change, though it met the bar in devices and, over all the spectra, for a change of channel", "least_change_taken_as_resolved": "0.45 eV"}}, "failed": {"a barrier's change between two contacts, against spectra": "an error in a change of 0.23 eV, against a bar of 0.40 and 0.20 for predicting no change, though it beat that against devices"}}, "limits": "This is an ideal, clean and static contact to an undoped sheet, unlike a metal that is evaporated straight onto one. The free sheet's edges are moved rigidly, which leaves out the contact's screening of the gap and the mixing of their states. Barriers read from transistors can be far lower. Only pure Fe, Co and Ni have spin, and no charge density wave is looked for, though a contact's free top layer can relax into one. The sheet can shift one thin slab's work function by up to about 0.3 eV.", "caution": "Some of these results are doubtful; see the notes after them.", "definitions": "The electron barrier is the sheet's conduction edge less the Fermi level, and the hole barrier the Fermi level less its valence edge. The spacing is between the two facing planes of atoms. The work of separation parts the two without letting either relax.", "free_sheet": {"structure": "2H", "lattice_A": [3.172, 3.172], "ionisation_energy_eV": 6.305, "electron_affinity_eV": 4.228}, "values": {"electron_barrier_eV": 0.658, "hole_barrier_eV": 1.419, "work_function_of_slab_underside_eV": 5.264, "vacuum_level_change_on_adding_sheet_eV": -0.385, "rigid_work_of_separation_J_per_m2": 1.031, "spacing_between_outer_planes_A": 2.535}, "cells": [{"contact_thickness": "4 planes", "contact_strains": [0.0086, 0.0086], "area_A2": 113.3, "weight": 0.5, "values": {"electron_barrier_eV": 0.657, "hole_barrier_eV": 1.42, "work_function_of_slab_underside_eV": 5.272, "vacuum_level_change_on_adding_sheet_eV": -0.395, "rigid_work_of_separation_J_per_m2": 1.037, "spacing_between_outer_planes_A": 2.529}, "largest_force_eV_per_A": 0.039, "structure_from_learned_potential": {"cell_A": [[-3.172, 10.989, 0.0], [-7.931, -8.242, 0.0], [0.0, 0.0, 26.781]], "symbols": ["Mo", "S", "S", "Mo", "S", "S", "Mo", "S", "S", "Mo", "S", "S", "Mo", "S", "S", "Mo", "S", "S", "Mo", "S", "S", "Mo", "S", "S", "Mo", "S", "S", "Mo", "S", "S", "Mo", "S", "S", "Mo", "S", "S", "Mo", "S", "S", "Pt", "Pt", "Pt", "Pt", "Pt", "Pt", "Pt", "Pt", "Pt", "Pt", "Pt", "Pt", "Sn", "Sn", "Sn", "Sn", "Pt", "Pt", "Pt", "Pt", "Pt", "Pt", "Pt", "Pt", "Pt", "Pt", "Pt", "Pt", "Sn", "Sn", "Sn", "Sn", "Pt", "Pt", "Pt", "Pt", "Pt", "Pt", "Pt", "Pt", "Pt", "Pt", "Pt", "Pt", "Sn", "Sn", "Sn", "Sn", "Pt", "Pt", "Pt", "Pt", "Pt", "Pt", "Pt", "Pt", "Pt", "Pt", "Pt", "Pt", "Sn", "Sn", "Sn", "Sn"], "positions_A": [[-12.746, -0.425, 18.204], [-12.703, 1.4, 19.775], [-12.73, 1.355, 16.612], [-14.266, 2.331, 18.213], [-14.284, 4.16, 19.778], [-14.266, 4.127, 16.61], [-15.857, 5.069, 18.204], [-15.911, 6.916, 19.777], [-15.854, 6.916, 16.689], [-11.135, 2.304, 18.193], [-11.136, 4.151, 19.756], [-11.136, 4.135, 16.657], [-12.723, 5.072, 18.2], [-12.705, 6.91, 19.781], [-12.735, 6.962, 16.68], [-14.303, 7.837, 18.253], [-14.296, 9.689, 19.777], [-14.326, 9.636, 16.687], [-9.572, 5.113, 18.199], [-9.571, 6.926, 19.778], [-9.594, 6.968, 16.619], [-11.133, 7.872, 18.205], [-11.13, 9.693, 19.776], [-11.1, 9.715, 16.61], [-12.693, 10.595, 18.193], [-12.695, 12.425, 19.75], [-12.668, 12.438, 16.638], [-6.398, 5.1, 18.193], [-6.391, 6.906, 19.776], [-6.428, 6.912, 16.609], [-7.981, 7.809, 18.214], [-7.957, 9.668, 19.778], [-7.954, 9.666, 16.747], [-9.552, 10.616, 18.213], [-9.532, 12.438, 19.773], [-9.47, 12.429, 16.614], [-11.099, 13.345, 18.188], [-11.15, 15.173, 19.753], [-11.186, 15.194, 16.635], [-1.589, 5.465, 14.023], [-5.831, 1.386, 14.183], [-0.013, 0.31, 14.06], [-3.845, -4.009, 14.138], [-6.618, -3.703, 14.188], [-2.9, 0.752, 14.125], [-8.6, 1.83, 14.118], [-4.349, 6.182, 14.018], [-7.511, -0.847, 14.138], [-3.566, 3.442, 14.013], [-8.746, 4.66, 14.161], [-4.998, 9.167, 14.184], [-0.799, 2.829, 13.932], [-4.753, -1.366, 13.971], [-2.458, 8.155, 13.931], [-6.212, 4.081, 13.93], [-8.724, 0.458, 11.732], [-4.758, 4.579, 11.732], [-7.138, -5.037, 11.732], [-3.172, -0.916, 11.732], [-5.948, -0.229, 11.732], [-1.983, 3.892, 11.732], [-7.534, 5.266, 11.732], [-3.569, 9.387, 11.732], [-6.741, 2.518, 11.732], [-2.776, 6.639, 11.732], [-5.155, -2.976, 11.732], [-1.19, 1.145, 11.732], [-7.931, -2.289, 11.837], [-3.965, 1.832, 11.837], [-9.517, 3.205, 11.837], [-5.552, 7.326, 11.837], [-7.931, 3.663, 9.472], [-3.965, 7.784, 9.472], [-6.345, -1.832, 9.472], [-2.379, 2.289, 9.472], [-5.155, 2.976, 9.472], [-9.12, -1.145, 9.472], [-3.569, -2.518, 9.472], [-7.534, -6.639, 9.472], [-5.948, 5.724, 9.472], [-9.913, 1.603, 9.472], [-4.362, 0.229, 9.472], [-8.327, -3.892, 9.472], [-7.138, 0.916, 9.409], [-3.172, 5.037, 9.409], [-5.552, -4.579, 9.409], [-1.586, -0.458, 9.409], [-3.965, -4.121, 7.214], [0.0, 0.0, 7.214], [-5.552, 1.374, 7.214], [-1.586, 5.495, 7.214], [-4.362, 6.181, 7.214], [-8.327, 2.06, 7.214], [-2.776, 0.687, 7.214], [-6.741, -3.434, 7.214], [-1.983, -2.06, 7.214], [-5.948, -6.181, 7.214], [-3.569, 3.434, 7.214], [-7.534, -0.687, 7.214], [-6.345, 4.121, 7.0], [-2.379, 8.242, 7.0], [-4.758, -1.374, 7.0], [-0.793, 2.747, 7.0]]}, "structure_after_dft": {"cell_A": [[-3.172, 10.989, 0.0], [-7.931, -8.242, 0.0], [0.0, 0.0, 26.781]], "symbols": ["Mo", "S", "S", "Mo", "S", "S", "Mo", "S", "S", "Mo", "S", "S", "Mo", "S", "S", "Mo", "S", "S", "Mo", "S", "S", "Mo", "S", "S", "Mo", "S", "S", "Mo", "S", "S", "Mo", "S", "S", "Mo", "S", "S", "Mo", "S", "S", "Pt", "Pt", "Pt", "Pt", "Pt", "Pt", "Pt", "Pt", "Pt", "Pt", "Pt", "Pt", "Sn", "Sn", "Sn", "Sn", "Pt", "Pt", "Pt", "Pt", "Pt", "Pt", "Pt", "Pt", "Pt", "Pt", "Pt", "Pt", "Sn", "Sn", "Sn", "Sn", "Pt", "Pt", "Pt", "Pt", "Pt", "Pt", "Pt", "Pt", "Pt", "Pt", "Pt", "Pt", "Sn", "Sn", "Sn", "Sn", "Pt", "Pt", "Pt", "Pt", "Pt", "Pt", "Pt", "Pt", "Pt", "Pt", "Pt", "Pt", "Sn", "Sn", "Sn", "Sn"], "positions_A": [[-12.745, -0.436, 18.182], [-12.694, 1.391, 19.741], [-12.739, 1.338, 16.579], [-14.268, 2.331, 18.211], [-14.273, 4.164, 19.755], [-14.259, 4.112, 16.581], [-15.845, 5.07, 18.182], [-15.911, 6.907, 19.752], [-15.837, 6.912, 16.66], [-11.123, 2.302, 18.17], [-11.134, 4.141, 19.73], [-11.132, 4.116, 16.626], [-12.715, 5.071, 18.183], [-12.698, 6.908, 19.757], [-12.74, 6.974, 16.652], [-14.302, 7.835, 18.238], [-14.297, 9.69, 19.753], [-14.336, 9.619, 16.657], [-9.577, 5.103, 18.174], [-9.579, 6.922, 19.744], [-9.601, 6.984, 16.585], [-11.138, 7.875, 18.184], [-11.14, 9.696, 19.749], [-11.092, 9.72, 16.58], [-12.7, 10.598, 18.174], [-12.685, 12.426, 19.723], [-12.654, 12.447, 16.607], [-6.397, 5.089, 18.176], [-6.388, 6.892, 19.75], [-6.438, 6.911, 16.579], [-7.976, 7.81, 18.211], [-7.955, 9.665, 19.768], [-7.953, 9.663, 16.747], [-9.549, 10.61, 18.209], [-9.525, 12.445, 19.738], [-9.451, 12.421, 16.578], [-11.1, 13.354, 18.165], [-11.155, 15.175, 19.726], [-11.201, 15.2, 16.6], [-1.592, 5.473, 14.033], [-5.862, 1.389, 14.217], [-0.006, 0.324, 14.07], [-3.812, -3.972, 14.165], [-6.6, -3.735, 14.227], [-2.946, 0.769, 14.15], [-8.597, 1.836, 14.117], [-4.35, 6.186, 14.028], [-7.498, -0.887, 14.157], [-3.568, 3.45, 14.025], [-8.758, 4.666, 14.146], [-4.979, 9.21, 14.216], [-0.814, 2.833, 13.96], [-4.756, -1.362, 13.992], [-2.457, 8.161, 13.958], [-6.217, 4.089, 13.959], [-8.724, 0.458, 11.759], [-4.758, 4.579, 11.759], [-7.138, -5.037, 11.759], [-3.172, -0.916, 11.759], [-5.948, -0.229, 11.759], [-1.983, 3.892, 11.759], [-7.534, 5.266, 11.759], [-3.569, 9.387, 11.759], [-6.741, 2.518, 11.759], [-2.776, 6.639, 11.759], [-5.155, -2.976, 11.759], [-1.19, 1.145, 11.759], [-7.931, -2.289, 11.813], [-3.965, 1.832, 11.813], [-9.517, 3.205, 11.813], [-5.552, 7.326, 11.813], [-7.931, 3.663, 9.5], [-3.965, 7.784, 9.5], [-6.345, -1.832, 9.5], [-2.379, 2.289, 9.5], [-5.155, 2.976, 9.5], [-9.12, -1.145, 9.5], [-3.569, -2.518, 9.5], [-7.534, -6.639, 9.5], [-5.948, 5.724, 9.5], [-9.913, 1.603, 9.5], [-4.362, 0.229, 9.5], [-8.327, -3.892, 9.5], [-7.138, 0.916, 9.403], [-3.172, 5.037, 9.403], [-5.552, -4.579, 9.403], [-1.586, -0.458, 9.403], [-3.965, -4.121, 7.227], [0.0, 0.0, 7.227], [-5.552, 1.374, 7.227], [-1.586, 5.495, 7.227], [-4.362, 6.181, 7.227], [-8.327, 2.06, 7.227], [-2.776, 0.687, 7.227], [-6.741, -3.434, 7.227], [-1.983, -2.06, 7.227], [-5.948, -6.181, 7.227], [-3.569, 3.434, 7.227], [-7.534, -0.687, 7.227], [-6.345, 4.121, 7.023], [-2.379, 8.242, 7.023], [-4.758, -1.374, 7.023], [-0.793, 2.747, 7.023]]}}, {"contact_thickness": "5 planes", "contact_strains": [0.0086, 0.0086], "area_A2": 113.3, "weight": 0.5, "values": {"electron_barrier_eV": 0.659, "hole_barrier_eV": 1.418, "work_function_of_slab_underside_eV": 5.256, "vacuum_level_change_on_adding_sheet_eV": -0.374, "rigid_work_of_separation_J_per_m2": 1.026, "spacing_between_outer_planes_A": 2.54}, "largest_force_eV_per_A": 0.029, "structure_from_learned_potential": {"cell_A": [[-3.172, 10.989, 0.0], [-7.931, -8.242, 0.0], [0.0, 0.0, 29.102]], "symbols": ["Mo", "S", "S", "Mo", "S", "S", "Mo", "S", "S", "Mo", "S", "S", "Mo", "S", "S", "Mo", "S", "S", "Mo", "S", "S", "Mo", "S", "S", "Mo", "S", "S", "Mo", "S", "S", "Mo", "S", "S", "Mo", "S", "S", "Mo", "S", "S", "Pt", "Pt", "Pt", "Pt", "Pt", "Pt", "Pt", "Pt", "Pt", "Pt", "Pt", "Pt", "Sn", "Sn", "Sn", "Sn", "Pt", "Pt", "Pt", "Pt", "Pt", "Pt", "Pt", "Pt", "Pt", "Pt", "Pt", "Pt", "Sn", "Sn", "Sn", "Sn", "Pt", "Pt", "Pt", "Pt", "Pt", "Pt", "Pt", "Pt", "Pt", "Pt", "Pt", "Pt", "Sn", "Sn", "Sn", "Sn", "Pt", "Pt", "Pt", "Pt", "Pt", "Pt", "Pt", "Pt", "Pt", "Pt", "Pt", "Pt", "Sn", "Sn", "Sn", "Sn", "Pt", "Pt", "Pt", "Pt", "Pt", "Pt", "Pt", "Pt", "Pt", "Pt", "Pt", "Pt", "Sn", "Sn", "Sn", "Sn"], "positions_A": [[-16.691, -4.534, 20.524], [-16.646, -2.708, 22.093], [-16.677, -2.755, 18.93], [-18.211, -1.778, 20.532], [-18.229, 0.05, 22.099], [-18.212, 0.017, 18.93], [-19.801, 0.96, 20.525], [-19.855, 2.807, 22.098], [-19.799, 2.808, 19.008], [-15.079, -1.803, 20.51], [-15.082, 0.041, 22.076], [-15.082, 0.032, 18.979], [-16.67, 0.963, 20.522], [-16.65, 2.802, 22.102], [-16.681, 2.854, 18.999], [-18.248, 3.728, 20.572], [-18.24, 5.581, 22.096], [-18.269, 5.529, 19.009], [-13.518, 1.005, 20.521], [-13.517, 2.818, 22.099], [-13.54, 2.858, 18.94], [-15.078, 3.762, 20.525], [-15.077, 5.585, 22.096], [-15.045, 5.604, 18.93], [-16.637, 6.489, 20.511], [-16.641, 8.317, 22.069], [-16.609, 8.332, 18.952], [-10.342, 0.99, 20.514], [-10.336, 2.797, 22.097], [-10.373, 2.801, 18.929], [-11.926, 3.698, 20.534], [-11.902, 5.558, 22.098], [-11.9, 5.555, 19.067], [-13.498, 6.505, 20.533], [-13.477, 8.328, 22.092], [-13.416, 8.318, 18.936], [-15.045, 9.236, 20.508], [-15.094, 11.064, 22.075], [-15.131, 11.085, 18.958], [-1.866, 5.506, 16.508], [-5.546, 1.342, 16.336], [0.122, 0.11, 16.452], [-3.966, -3.83, 16.358], [-6.862, -3.364, 16.44], [-2.649, 0.41, 16.511], [-8.321, 2.058, 16.331], [-4.642, 5.924, 16.466], [-7.529, -0.682, 16.328], [-3.533, 3.261, 16.459], [-8.968, 5.046, 16.506], [-4.783, 8.767, 16.478], [-0.784, 2.753, 16.297], [-4.759, -1.303, 16.258], [-2.247, 8.196, 16.254], [-6.433, 4.021, 16.255], [-8.724, 0.458, 14.052], [-4.758, 4.579, 14.052], [-7.138, -5.037, 14.052], [-3.172, -0.916, 14.052], [-5.948, -0.229, 14.052], [-1.983, 3.892, 14.052], [-7.534, 5.266, 14.052], [-3.569, 9.387, 14.052], [-6.741, 2.518, 14.052], [-2.776, 6.639, 14.052], [-5.155, -2.976, 14.052], [-1.19, 1.145, 14.052], [-7.931, -2.289, 14.135], [-3.965, 1.832, 14.135], [-9.517, 3.205, 14.135], [-5.552, 7.326, 14.135], [-7.931, 3.663, 11.774], [-3.965, 7.784, 11.774], [-6.345, -1.832, 11.774], [-2.379, 2.289, 11.774], [-5.155, 2.976, 11.774], [-9.12, -1.145, 11.774], [-3.569, -2.518, 11.774], [-7.534, -6.639, 11.774], [-5.948, 5.724, 11.774], [-9.913, 1.603, 11.774], [-4.362, 0.229, 11.774], [-8.327, -3.892, 11.774], [-7.138, 0.916, 11.751], [-3.172, 5.037, 11.751], [-5.552, -4.579, 11.751], [-1.586, -0.458, 11.751], [-3.965, -4.121, 9.489], [0.0, 0.0, 9.489], [-5.552, 1.374, 9.489], [-1.586, 5.495, 9.489], [-4.362, 6.181, 9.489], [-8.327, 2.06, 9.489], [-2.776, 0.687, 9.489], [-6.741, -3.434, 9.489], [-1.983, -2.06, 9.489], [-5.948, -6.181, 9.489], [-3.569, 3.434, 9.489], [-7.534, -0.687, 9.489], [-6.345, 4.121, 9.47], [-2.379, 8.242, 9.47], [-4.758, -1.374, 9.47], [-0.793, 2.747, 9.47], [-3.172, -0.916, 7.242], [-7.138, -5.037, 7.242], [-4.758, 4.579, 7.242], [-8.724, 0.458, 7.242], [-3.569, 9.387, 7.242], [-7.534, 5.266, 7.242], [-1.983, 3.892, 7.242], [-5.948, -0.229, 7.242], [-1.19, 1.145, 7.242], [-5.155, -2.976, 7.242], [-2.776, 6.639, 7.242], [-6.741, 2.518, 7.242], [-5.552, 7.326, 7.0], [-9.517, 3.205, 7.0], [-3.965, 1.832, 7.0], [-7.931, -2.289, 7.0]]}, "structure_after_dft": {"cell_A": [[-3.172, 10.989, 0.0], [-7.931, -8.242, 0.0], [0.0, 0.0, 29.102]], "symbols": ["Mo", "S", "S", "Mo", "S", "S", "Mo", "S", "S", "Mo", "S", "S", "Mo", "S", "S", "Mo", "S", "S", "Mo", "S", "S", "Mo", "S", "S", "Mo", "S", "S", "Mo", "S", "S", "Mo", "S", "S", "Mo", "S", "S", "Mo", "S", "S", "Pt", "Pt", "Pt", "Pt", "Pt", "Pt", "Pt", "Pt", "Pt", "Pt", "Pt", "Pt", "Sn", "Sn", "Sn", "Sn", "Pt", "Pt", "Pt", "Pt", "Pt", "Pt", "Pt", "Pt", "Pt", "Pt", "Pt", "Pt", "Sn", "Sn", "Sn", "Sn", "Pt", "Pt", "Pt", "Pt", "Pt", "Pt", "Pt", "Pt", "Pt", "Pt", "Pt", "Pt", "Sn", "Sn", "Sn", "Sn", "Pt", "Pt", "Pt", "Pt", "Pt", "Pt", "Pt", "Pt", "Pt", "Pt", "Pt", "Pt", "Sn", "Sn", "Sn", "Sn", "Pt", "Pt", "Pt", "Pt", "Pt", "Pt", "Pt", "Pt", "Pt", "Pt", "Pt", "Pt", "Sn", "Sn", "Sn", "Sn"], "positions_A": [[-16.693, -4.545, 20.503], [-16.639, -2.72, 22.062], [-16.685, -2.769, 18.898], [-18.213, -1.779, 20.532], [-18.219, 0.053, 22.079], [-18.207, 0.001, 18.907], [-19.791, 0.957, 20.505], [-19.852, 2.796, 22.075], [-19.784, 2.801, 18.981], [-15.066, -1.81, 20.491], [-15.08, 0.028, 22.053], [-15.077, 0.008, 18.952], [-16.661, 0.96, 20.507], [-16.643, 2.799, 22.078], [-16.683, 2.861, 18.974], [-18.246, 3.724, 20.556], [-18.243, 5.58, 22.073], [-18.277, 5.513, 18.982], [-13.522, 0.992, 20.5], [-13.523, 2.811, 22.068], [-13.544, 2.867, 18.906], [-15.081, 3.763, 20.505], [-15.085, 5.583, 22.072], [-15.037, 5.608, 18.904], [-16.642, 6.489, 20.497], [-16.63, 8.316, 22.047], [-16.592, 8.338, 18.926], [-10.338, 0.98, 20.503], [-10.331, 2.784, 22.076], [-10.384, 2.797, 18.904], [-11.92, 3.697, 20.533], [-11.899, 5.553, 22.089], [-11.899, 5.55, 19.067], [-13.495, 6.498, 20.532], [-13.469, 8.332, 22.063], [-13.399, 8.309, 18.901], [-15.043, 9.242, 20.491], [-15.099, 11.065, 22.052], [-15.14, 11.086, 18.932], [-1.892, 5.526, 16.527], [-5.554, 1.352, 16.343], [0.144, 0.147, 16.47], [-3.979, -3.81, 16.371], [-6.909, -3.36, 16.455], [-2.646, 0.381, 16.533], [-8.322, 2.06, 16.335], [-4.641, 5.932, 16.446], [-7.534, -0.672, 16.335], [-3.514, 3.23, 16.469], [-8.946, 5.07, 16.52], [-4.805, 8.775, 16.443], [-0.786, 2.758, 16.32], [-4.782, -1.296, 16.283], [-2.258, 8.216, 16.28], [-6.427, 4.026, 16.281], [-8.724, 0.458, 14.064], [-4.758, 4.579, 14.064], [-7.138, -5.037, 14.064], [-3.172, -0.916, 14.064], [-5.948, -0.229, 14.064], [-1.983, 3.892, 14.064], [-7.534, 5.266, 14.064], [-3.569, 9.387, 14.064], [-6.741, 2.518, 14.064], [-2.776, 6.639, 14.064], [-5.155, -2.976, 14.064], [-1.19, 1.145, 14.064], [-7.931, -2.289, 14.131], [-3.965, 1.832, 14.131], [-9.517, 3.205, 14.131], [-5.552, 7.326, 14.131], [-7.931, 3.663, 11.795], [-3.965, 7.784, 11.795], [-6.345, -1.832, 11.795], [-2.379, 2.289, 11.795], [-5.155, 2.976, 11.795], [-9.12, -1.145, 11.795], [-3.569, -2.518, 11.795], [-7.534, -6.639, 11.795], [-5.948, 5.724, 11.795], [-9.913, 1.603, 11.795], [-4.362, 0.229, 11.795], [-8.327, -3.892, 11.795], [-7.138, 0.916, 11.756], [-3.172, 5.037, 11.756], [-5.552, -4.579, 11.756], [-1.586, -0.458, 11.756], [-3.965, -4.121, 9.516], [0.0, 0.0, 9.516], [-5.552, 1.374, 9.516], [-1.586, 5.495, 9.516], [-4.362, 6.181, 9.516], [-8.327, 2.06, 9.516], [-2.776, 0.687, 9.516], [-6.741, -3.434, 9.516], [-1.983, -2.06, 9.516], [-5.948, -6.181, 9.516], [-3.569, 3.434, 9.516], [-7.534, -0.687, 9.516], [-6.345, 4.121, 9.439], [-2.379, 8.242, 9.439], [-4.758, -1.374, 9.439], [-0.793, 2.747, 9.439], [-3.172, -0.916, 7.246], [-7.138, -5.037, 7.246], [-4.758, 4.579, 7.246], [-8.724, 0.458, 7.246], [-3.569, 9.387, 7.246], [-7.534, 5.266, 7.246], [-1.983, 3.892, 7.246], [-5.948, -0.229, 7.246], [-1.19, 1.145, 7.246], [-5.155, -2.976, 7.246], [-2.776, 6.639, 7.246], [-6.741, 2.518, 7.246], [-5.552, 7.326, 7.026], [-9.517, 3.205, 7.026], [-3.965, 1.832, 7.026], [-7.931, -2.289, 7.026]]}}], "notes_on_the_results": {"notes": ["the sheet is chemically bound, by over 1 J/m², so mixed states may lie in its gap, and the barriers only say where the free sheet's edges would lie"]}, "run_times": ["starting structure from the learned potential PET-MAD, 2 runs (103 to 119 atoms): 108 to 129 s each on 16 vCPUs (AMD EPYC).", "r²SCAN+rVV10 relaxation in our DFT code, 2 runs (103 to 119 atoms): 303 to 411 s each on 60 vCPUs (AMD EPYC, Intel Xeon).", "r²SCAN+rVV10 single point in our DFT code, 2 runs (103 to 119 atoms): 226 to 264 s each on 60 vCPUs (AMD EPYC).", "r²SCAN+rVV10 single points on the whole and its two parts in our DFT code, 2 runs (103 to 119 atoms): 213 to 377 s each on 60 vCPUs (AMD EPYC, Intel Xeon)."]}